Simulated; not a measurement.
{"formula": "Mg6PdSn2", "space_group": "P-62m", "property": "optical response and colour of a metal", "method": {"name": "r²SCAN", "program": "dft", "known_error": "In our tests on 21 metals, its reflectance near 633 nm missed the measured one by 4 percentage points in the median, but by 19 to 28 in copper, TiN and AuAl₂, and in an earlier test by 38 in VN."}, "notes": ["The spectrum is that of independent particles, without local fields or spin–orbit coupling. The free electrons' damping isn't calculated, but taken as 0.1 eV. The transitions between bands are smeared by 0.1 eV, and their lifetimes, which would smooth peaks and dips, are left out.", "A reflectance is a flat surface's at normal incidence, and the colour is that of its mirror reflection in daylight. They and ε are means over polarisations. The film is free-standing and has that mean ε, and the sunlight is AM1.5G. The sphere is far smaller than the wavelength, and a value for a range is a mean over photon energy. The dip is the lowest clear local minimum from 390 to 750 nm, and its place is only rough.", "The lowest plasmon is taken as the first energy at which ε₁ rises through zero with an ε₂ under 2, or under 5 if that zero is sharp. The strongest peak of energy loss can lie far higher. Over 8 eV ε₁ often grazes zero, so the plasmon can be many eV wide, and another zero could have counted. Its energy hasn't been tested against measurement."], "structure": {"cell": {"a": 7.951, "c": 3.505}, "sites": [["Mg", "3f", 0.3644, 0, 0], ["Mg", "3g", 0.7468, 0, 0.5], ["Pd", "1a", 0, 0, 0], ["Sn", "2d", "1/3", "2/3", 0.5]], "relaxed_in": "r²SCAN", "starting_structure": "a calculated one from the Open Quantum Materials Database"}, "values": {"unscreened_plasma_energy_of_free_electrons_eV": 5.11, "least_unscreened_plasma_energy_over_polarisations_eV": 3.7, "polarisation_of_plasmon_and_onset": "along c", "lowest_plasmon_eV": 12.14, "interband_onset_eV": null, "reflectance_percent": {"450 nm": 66, "550 nm": 71, "633 nm": 70, "650 nm": 69}, "permittivity_at_633_nm": {"ε1": -7.8, "ε2": 38}, "dip_in_reflectance": {"wavelength_nm": 470, "reflectance_percent": 64}, "interband_ε2": {"0.5 eV": 59, "0.75 eV": 28, "1 eV": 17, "1.25 eV": 26, "1.5 eV": 28, "2 eV": 35, "3 eV": 15, "5 eV": 3.3}, "plasmonic_quality_−ε1/ε2_at_633_nm": 0.21, "colour_CIELAB": {"L*": 87, "a*": -1, "b*": 4, "C*": 4}, "sunlight_absorbed_by_an_opaque_piece_percent": 33, "daylight_through_a_10_nm_film_percent": 14, "width_of_hyperbolic_range_eV": 0.0, "absorption_of_a_small_sphere_in_water_um2_per_um3": {"400 to 700 nm": 11, "700 to 1350 nm": 3.5}, "mean_interband_ε2_from_800_to_2500_nm": 29}, "ground_state": {"method": "r²SCAN", "program": "dft", "energy_above_hull_meV_per_atom": 43, "magnetic_order": "none"}, "notes_on_the_results": {"notes": ["The free electrons' plasma energy is 5.11 eV (3.7 across c and 7.1 along c). The plasmon is given for light polarised along c, where the crystal conducts best. With the transitions between bands, the lowest plasmon lies at 12.14 eV, where that polarisation's ε₁ rises through zero and ε₂, with the free electrons' part, is 0.47.", "Up to 8 eV, the mean ε₂ of the transitions between bands has a local peak of 39 at 1.9 eV. For light polarised along c, the ε₂ of the transitions between bands is already over 1 at 0.3 eV, the lowest energy that is looked at, so no onset is given. A clear window, in which it stays under 1 just above the plasmon, is looked for only where the plasmon lies under 5 eV.", "At 633 nm, depending on the polarisation, it reflects 67% across c and 77% along c, a contrast of 10 points.", "The absorption of a small sphere of it in water has no strong, clear peak between 0.5 and 5 eV, but rises to 129 μm² per μm³ by 5 eV. The sphere's plasmon needs ε₁ near −3.5 and a small ε₂.", "From 0.96 eV to 1.94 eV, ε₁ is negative for one polarisation and positive for another. But to count as hyperbolic it has to be larger in size than ε₂ in both, and no such range is 0.05 eV wide. Within that stretch it comes nearest at 1.52 eV, where ε is 21 + 26i across c and −29 + 33i along c."]}, "run_times": {"this_property": ["r²SCAN single point with independent-particle optics (9 atoms, 432 k-points, 115 bands, k·p interpolation between the k-points): 1.7 min on 4 vCPUs (AMD EPYC)."]}}